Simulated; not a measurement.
{"formula": "PdPtCuSn", "space_group": "F-43m", "property": "optical response and colour of a metal", "method": {"name": "r²SCAN", "program": "dft", "known_error": "In our tests on 21 metals, its reflectance near 633 nm missed the measured one by 4 percentage points in the median, but by 19 to 28 in copper, TiN and AuAl₂, and in an earlier test by 38 in VN."}, "notes": ["The spectrum is that of independent particles, without local fields or spin–orbit coupling. The free electrons' damping isn't calculated, but taken as 0.1 eV. The transitions between bands are smeared by 0.1 eV, and their lifetimes, which would smooth peaks and dips, are left out.", "A reflectance is a flat surface's at normal incidence, and the colour is that of its mirror reflection in daylight. They and ε are means over polarisations. The film is free-standing and has that mean ε, and the sunlight is AM1.5G. The sphere is far smaller than the wavelength, and a value for a range is a mean over photon energy. The dip is the lowest clear local minimum from 390 to 750 nm, and its place is only rough.", "r²SCAN puts the filled d bands of Cu too high, so any transitions from them begin too low, in a true metal by some tenths of an eV.", "The lowest plasmon is taken as the first energy at which ε₁ rises through zero with an ε₂ under 2, or under 5 if that zero is sharp. The strongest peak of energy loss can lie far higher. Over 8 eV ε₁ often grazes zero, so the plasmon can be many eV wide, and another zero could have counted. Its energy hasn't been tested against measurement."], "structure": {"cell": {"a": 6.284}, "sites": [["Pd", "4a", 0, 0, 0], ["Pt", "4b", 0.5, 0.5, 0.5], ["Cu", "4c", 0.25, 0.25, 0.25], ["Sn", "4d", 0.75, 0.75, 0.75]], "relaxed_in": "r²SCAN", "starting_structure": "a calculated one from the Alexandria database"}, "values": {"unscreened_plasma_energy_of_free_electrons_eV": 7.62, "lowest_plasmon_eV": 13.1, "interband_onset_eV": null, "reflectance_percent": {"450 nm": 34, "550 nm": 53, "633 nm": 60, "650 nm": 61}, "permittivity_at_633_nm": {"ε1": -6.4, "ε2": 8.3}, "dip_in_reflectance": {"wavelength_nm": 410, "reflectance_percent": 24}, "interband_ε2": {"0.5 eV": 45, "0.75 eV": 11, "1 eV": 4.5, "1.25 eV": 2.5, "1.5 eV": 2.8, "2 eV": 7.5, "3 eV": 4.7, "5 eV": 6.0}, "plasmonic_quality_−ε1/ε2_at_633_nm": 0.77, "colour_CIELAB": {"L*": 78, "a*": 0, "b*": 21, "C*": 21}, "sunlight_absorbed_by_an_opaque_piece_percent": 30, "daylight_through_a_10_nm_film_percent": 48, "absorption_of_a_small_sphere_in_water_um2_per_um3": {"400 to 700 nm": 32, "700 to 1350 nm": 4.5}, "mean_interband_ε2_from_800_to_2500_nm": 8.9}, "ground_state": {"method": "r²SCAN", "program": "dft", "energy_above_hull_meV_per_atom": 54, "magnetic_order": "none"}, "notes_on_the_results": {"notes": ["The mean ε₁ first rises through zero at 2.81 eV, but with an ε₂ of 5.2 that is too damped to count as a plasmon. The lowest zero that is sharp, or has little loss, is the plasmon at 13.10 eV.", "Up to 8 eV, the mean ε₂ of the transitions between bands has local peaks of 7.5 at 2.0 eV, 11 at 3.6 eV and 7.5 at 6.2 eV. It is already over 1 at 0.3 eV, the lowest energy that is looked at, so no onset is given. A clear window, in which it stays under 1 just above the plasmon, is looked for only where the plasmon lies under 5 eV.", "Between 0.5 and 5 eV, a small sphere of it in water absorbs with its most prominent peak at 2.62 eV, where its cross-section for each volume is 42 μm² per μm³ and ε is −1.4 + 5.9i. By 5 eV that cross-section has risen further, to 53. The sphere's plasmon needs ε₁ near −3.5 and a small ε₂."]}, "run_times": {"this_property": ["r²SCAN single point with independent-particle optics (4 atoms, 1,024 k-points, 66 bands, k·p interpolation between the k-points): 50 s on 4 vCPUs (Intel Xeon)."]}}